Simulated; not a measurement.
{"material": "amorphous SiO₂/largely crystalline HfO₂ with an oxide layer of 75% Mg and 25% B", "family": "dipole layers between amorphous silica and largely crystalline hafnia", "design": {"dopant": "Mg", "codopant": "B", "share": 25}, "added_cations_1e14_per_cm2": {"B": 1.81, "Mg": 5.44}, "method": "Learned potentials made this structure. NEP89 quenched the two films, and PET-MAD relaxed them, and then, with every mass set to 25 u, melted the middle of the stack at 5000 K, held it at 3200 K for 4.5 ps, cooled it to 1400 K in 9 ps and then to 100 K, and relaxed it. r²SCAN at 500 eV (PAW, Γ point, dipole correction) then relaxed it for up to 12 steps, towards 0.12 eV/Å. Atoms tagged 0 stayed where the potentials put them, and those tagged 2 moved as one body. The undoped stacks' and crystalline oxides' values were calculated beforehand in the DFT code, with the same PAW files. A threshold shift is the vacuum step of a blank, which is the same stack with a layer of HfO₂, less this stack's.", "check_against_measurements": "This method missed its check: for six elements, differences between mean shifts were 0.32 V off, where 0.25 was allowed and predicting no change gives 0.44. That supports a large change's direction, and not its size. The other quantities are unchecked.", "limits": "There is no silicon channel, gate metal or fixed charge, and the layer was put at the interface by hand. The potentials have no explicit long-range electrostatics. PET-MAD's energies favour large dipoles more than r²SCAN's do, so it probably exaggerates differences between layers. The slab's free faces can set its gap. The melt's height is fixed by an assumed volume for each oxide, which the added thickness mostly repeats.", "note": "This is one small glass. Its step scatters from glass to glass by 0.6 to 1.2 V, depending on the layer, so only the mean of many is a prediction. A state's shares are as the DFT code divides it among the atoms, and another division would give other shares.", "zero_of_the_shifts": "The blank only adds HfO₂ to HfO₂, which should shift nothing, yet its vacuum step lies 0.26 ± 0.05 V from that of the stack with no layer, for an unknown cause. So the zero of these shifts is unsure by about that much, and those from the blank were mostly more negative than the measured ones. This layer's mean shift is negative from the blank and positive from the stack with no layer, so the calculation doesn't show which way it moves a threshold.", "threshold_shift_of_all_cells_V": {"mean": -0.248, "standard_error": 0.075, "cells": 127, "mean_from_the_stack_with_no_layer": 0.017}, "r2SCAN": {"vacuum_step_hafnia_less_silica_eV": -2.288, "slab_gap_eV": 3.723, "highest_filled_state_shares": {"O": 0.95, "Si": 0.03, "Hf": 0.0, "B": 0.0, "Mg": 0.01}, "lowest_empty_state_shares": {"O": 0.39, "Si": 0.0, "Hf": 0.61, "B": 0.0, "Mg": 0.0}, "threshold_shift_V": 0.922, "largest_force_left_eV_per_angstrom": 0.56, "dopants": {"B": {"effective_coordination_number": 2.96, "oxygen_bond_angstrom": 1.369, "share_of_its_oxygens_on_Si": 0.5, "share_of_its_oxygens_on_Hf": 0.33}, "Mg": {"effective_coordination_number": 4.58, "oxygen_bond_angstrom": 2.033, "share_of_its_oxygens_on_Si": 0.38, "share_of_its_oxygens_on_Hf": 0.75}}, "Si_O_Si_bridges": 41, "oxygens_on_one_Si": 15, "O_O_bonds": 0}, "structure_from_the_learned_potentials": {"cell_angstrom": [10.5, 10.5, 28.0], "elements": "O O O O O Si Si O Si Si Si Si O O O O O O Si O O O Si O Si Si O Si Si O O O O O O Si O O O O Si O O O O Si Si Si O O O Si Si Si O O O O O O O Si O O O Si O O Si Si O O Hf O O O Hf Hf O O O O Hf O O Hf O O Hf O Hf O O O Hf O O O O O Hf Hf O O O O O O O Hf O O O O O O O Hf Hf Hf Hf O O O O O Hf O O Hf Hf O O Hf Hf O O Hf Hf O Hf Hf O O O B Mg Mg Mg Mg O O O O Mg Mg O O O O B", "tags": "00011101110100101100001110110011101000110001010010101100001001111000111112211211212111211122221112222112222221121112112221112222221211211211122111111111111111111", "positions_angstrom": [[0.65, 7.372, 8.633], [7.923, 1.244, 8.862], [8.606, 9.774, 5.849], [5.948, 2.103, 14.382], [2.775, 0.428, 11.183], [7.586, 6.948, 10.032], [7.054, 9.508, 6.292], [6.296, 7.602, 10.71], [8.04, 2.854, 9.271], [4.811, 7.734, 11.357], [3.577, 5.791, 7.224], [4.515, 0.231, 11.186], [9.646, 9.429, 8.156], [1.666, 3.479, 5.297], [8.924, 7.863, 10.141], [0.365, 2.667, 7.395], [10.21, 5.676, 11.614], [0.554, 7.919, 13.072], [6.63, 6.561, 7.027], [2.725, 1.775, 6.918], [2.504, 6.864, 6.625], [7.392, 6.573, 8.472], [5.423, 3.634, 14.212], [0.403, 1.119, 11.378], [5.011, 7.426, 14.569], [6.426, 0.661, 8.599], [5.543, 0.447, 9.9], [8.955, 4.612, 11.377], [10.016, 9.482, 6.588], [9.395, 3.806, 5.524], [9.266, 3.47, 10.196], [7.772, 5.566, 10.858], [4.22, 9.101, 10.845], [0.58, 0.2, 6.405], [4.569, 1.952, 11.555], [1.262, 1.297, 7.408], [8.175, 3.65, 7.837], [7.003, 2.709, 5.598], [6.78, 3.027, 10.334], [2.226, 4.481, 11.165], [0.353, 3.848, 6.248], [1.536, 0.612, 8.837], [5.041, 6.431, 7.316], [4.607, 4.234, 10.152], [3.737, 4.37, 6.478], [0.051, 9.115, 14.069], [5.783, 1.675, 5.907], [3.136, 2.977, 5.913], [8.738, 3.786, 12.722], [4.432, 2.27, 5.18], [5.204, 10.386, 12.686], [7.929, 3.869, 6.251], [3.336, 5.216, 10.204], [1.318, 0.246, 10.415], [6.676, 9.743, 7.864], [6.801, 7.912, 6.122], [5.627, 1.62, 7.542], [6.175, 0.134, 5.465], [3.776, 6.595, 10.871], [0.434, 5.36, 6.865], [0.163, 8.031, 6.172], [10.205, 8.476, 9.354], [0.674, 9.247, 10.383], [4.878, 7.536, 12.979], [4.798, 8.852, 15.4], [0.928, 6.899, 7.078], [2.892, 5.455, 8.655], [7.207, 5.324, 6.14], [5.391, 3.26, 11.168], [0.203, 6.343, 13.003], [1.574, 5.431, 13.313], [0.987, 10.411, 13.99], [10.499, 2.923, 17.185], [1.635, 0.172, 20.807], [10.38, 8.278, 22.817], [6.887, 6.325, 19.187], [5.089, 0.231, 14.564], [3.383, 1.589, 21.291], [1.612, 6.895, 17.153], [9.152, 3.788, 15.865], [6.884, 0.219, 22.762], [8.829, 1.531, 17.016], [10.381, 6.837, 21.294], [0.105, 8.691, 15.651], [1.687, 4.138, 16.631], [8.102, 5.674, 15.256], [5.131, 7.952, 21.004], [3.403, 1.296, 19.133], [1.622, 0.316, 18.66], [1.586, 1.557, 16.996], [5.132, 9.425, 22.392], [8.643, 5.424, 20.808], [3.382, 0.22, 22.763], [8.629, 7.95, 21.006], [3.693, 2.936, 17.019], [3.22, 4.148, 18.642], [5.456, 4.072, 12.657], [6.878, 8.278, 22.82], [5.132, 2.703, 21.0], [6.883, 5.468, 22.763], [5.132, 4.175, 22.391], [1.59, 5.42, 18.562], [4.772, 1.167, 16.796], [10.385, 5.469, 22.767], [3.382, 5.47, 22.765], [3.383, 8.28, 22.818], [8.643, 0.172, 20.808], [1.634, 5.422, 20.808], [10.384, 0.218, 22.765], [10.139, 7.935, 17.435], [5.444, 3.654, 17.642], [8.632, 2.701, 21.005], [3.362, 6.698, 19.07], [10.325, 4.268, 18.56], [3.644, 6.748, 15.232], [1.631, 7.95, 21.007], [6.518, 6.864, 14.892], [3.59, 7.789, 17.163], [3.38, 6.84, 21.292], [6.88, 6.839, 21.294], [1.632, 9.425, 22.393], [10.43, 1.531, 19.078], [6.926, 1.053, 19.095], [8.63, 6.468, 17.011], [5.137, 0.176, 20.807], [10.384, 3.028, 22.815], [8.632, 9.424, 22.393], [6.88, 3.029, 22.816], [1.635, 2.7, 21.003], [1.634, 4.174, 22.392], [8.753, 0.234, 18.622], [3.384, 3.028, 22.817], [5.152, 8.946, 18.156], [5.067, 5.285, 18.715], [6.881, 1.591, 21.292], [2.561, 9.588, 17.335], [1.362, 3.094, 12.951], [8.635, 4.174, 22.392], [5.131, 0.324, 18.58], [8.265, 8.994, 17.8], [7.798, 2.291, 15.386], [10.383, 1.587, 21.291], [5.133, 5.425, 20.806], [6.746, 4.174, 15.05], [8.969, 9.459, 13.772], [1.724, 4.268, 12.416], [2.013, 0.097, 15.647], [8.761, 5.555, 18.869], [2.107, 1.231, 12.888], [6.747, 7.721, 17.735], [7.292, 0.134, 15.088], [8.93, 1.352, 14.015], [3.294, 0.979, 14.501], [9.609, 6.17, 14.17], [9.963, 2.283, 12.52], [2.475, 5.194, 15.095], [4.052, 3.86, 15.097], [10.41, 6.753, 19.141], [5.205, 6.541, 17.23], [0.065, 9.535, 18.583], [8.375, 0.072, 14.258]]}, "structure_after_r2SCAN": {"cell_angstrom": [10.5, 10.5, 28.0], "elements": "O O O O O Si Si O Si Si Si Si O O O O O O Si O O O Si O Si Si O Si Si O O O O O O Si O O O O Si O O O O Si Si Si O O O Si Si Si O O O O O O O Si O O O Si O O Si Si O O Hf O O O Hf Hf O O O O Hf O O Hf O O Hf O Hf O O O Hf O O O O O Hf Hf O O O O O O O Hf O O O O O O O Hf Hf Hf Hf O O O O O Hf O O Hf Hf O O Hf Hf O O Hf Hf O Hf Hf O O O B Mg Mg Mg Mg O O O O Mg Mg O O O O B", "tags": "00011101110100101100001110110011101000110001010010101100001001111000111112211211212111211122221112222112222221121112112221112222221211211211122111111111111111111", "positions_angstrom": [[0.65, 7.372, 8.633], [7.923, 1.244, 8.862], [8.606, 9.774, 5.849], [6.211, 1.851, 14.091], [2.759, 0.402, 11.121], [7.653, 6.989, 9.993], [7.054, 9.508, 6.292], [6.324, 7.705, 10.478], [8.072, 2.854, 9.265], [4.863, 7.698, 11.143], [3.577, 5.791, 7.224], [4.425, 0.108, 11.044], [9.646, 9.429, 8.156], [1.666, 3.479, 5.297], [8.971, 7.895, 10.148], [0.365, 2.667, 7.395], [10.444, 5.735, 11.466], [1.013, 7.936, 12.727], [6.63, 6.561, 7.027], [2.725, 1.775, 6.918], [2.504, 6.864, 6.625], [7.392, 6.573, 8.472], [5.716, 3.4, 13.984], [0.323, 1.286, 11.192], [5.525, 7.105, 14.203], [6.426, 0.661, 8.599], [5.509, 0.461, 9.872], [9.123, 4.742, 11.331], [10.016, 9.482, 6.588], [9.395, 3.806, 5.524], [9.263, 3.538, 10.214], [7.878, 5.666, 10.917], [4.131, 8.997, 10.611], [0.58, 0.2, 6.405], [4.512, 1.918, 11.583], [1.262, 1.297, 7.408], [8.175, 3.65, 7.837], [7.003, 2.709, 5.598], [6.828, 2.958, 10.339], [2.334, 4.28, 11.023], [0.353, 3.848, 6.248], [1.536, 0.612, 8.837], [5.041, 6.431, 7.316], [4.66, 4.088, 9.991], [3.737, 4.37, 6.478], [0.529, 9.145, 13.715], [5.783, 1.675, 5.907], [3.136, 2.977, 5.913], [9.046, 4.069, 12.817], [4.432, 2.27, 5.18], [5.098, 10.234, 12.509], [7.929, 3.869, 6.251], [3.422, 5.099, 10.118], [1.267, 0.311, 10.403], [6.676, 9.743, 7.864], [6.801, 7.912, 6.122], [5.627, 1.62, 7.542], [6.175, 0.134, 5.465], [3.908, 6.434, 10.838], [0.434, 5.36, 6.865], [0.163, 8.031, 6.172], [10.238, 8.506, 9.35], [0.649, 9.304, 10.4], [5.186, 7.513, 12.716], [5.34, 8.475, 15.13], [0.928, 6.899, 7.078], [2.892, 5.455, 8.655], [7.207, 5.324, 6.14], [5.407, 3.16, 11.076], [0.609, 6.381, 12.802], [1.931, 5.394, 13.091], [1.477, 10.434, 13.621], [10.87, 2.449, 16.839], [2.175, -0.401, 20.31], [10.92, 7.704, 22.32], [7.412, 5.751, 18.699], [5.524, -0.107, 14.356], [3.923, 1.016, 20.793], [2.144, 6.38, 16.564], [9.321, 3.427, 15.771], [7.424, -0.354, 22.265], [9.232, 1.061, 16.693], [10.921, 6.264, 20.796], [0.801, 8.676, 15.284], [1.849, 3.749, 16.206], [8.595, 5.206, 14.708], [5.671, 7.379, 20.506], [3.965, 0.762, 18.645], [2.132, -0.206, 18.228], [2.062, 1.138, 16.675], [5.672, 8.852, 21.895], [9.183, 4.85, 20.31], [3.922, -0.354, 22.266], [9.169, 7.376, 20.508], [4.179, 2.221, 16.473], [3.762, 3.628, 17.938], [5.588, 4.013, 12.501], [7.418, 7.705, 22.323], [5.672, 2.13, 20.503], [7.423, 4.895, 22.265], [5.672, 3.602, 21.894], [2.066, 4.894, 18.03], [5.604, 0.674, 16.444], [10.925, 4.895, 22.27], [3.922, 4.897, 22.268], [3.923, 7.706, 22.321], [9.183, -0.401, 20.31], [2.174, 4.849, 20.311], [10.924, -0.356, 22.268], [10.639, 7.433, 16.816], [6.131, 3.012, 17.113], [9.172, 2.128, 20.508], [3.869, 6.132, 18.574], [10.831, 3.7, 18.291], [4.193, 6.358, 14.831], [2.171, 7.377, 20.51], [7.039, 6.529, 14.378], [4.164, 7.292, 16.758], [3.92, 6.267, 20.795], [7.42, 6.266, 20.796], [2.172, 8.852, 21.896], [10.925, 0.961, 18.656], [7.445, 0.456, 18.661], [9.087, 6.027, 16.524], [5.677, -0.397, 20.31], [10.924, 2.455, 22.317], [9.172, 8.85, 21.895], [7.42, 2.456, 22.319], [2.175, 2.127, 20.506], [2.174, 3.601, 21.895], [9.291, -0.335, 18.153], [3.924, 2.455, 22.32], [5.748, 8.315, 17.789], [5.618, 4.688, 18.172], [7.421, 1.018, 20.794], [3.209, 9.135, 16.957], [1.64, 3.051, 12.974], [9.175, 3.601, 21.895], [5.673, -0.315, 18.185], [8.806, 8.487, 17.231], [7.792, 2.028, 15.529], [10.923, 1.014, 20.794], [5.673, 4.852, 20.309], [7.026, 3.919, 14.788], [9.444, 9.48, 13.537], [1.97, 4.182, 12.319], [2.366, -0.382, 15.34], [9.284, 5.043, 18.344], [2.703, 1.358, 12.874], [7.341, 7.132, 17.2], [7.608, -0.119, 14.762], [9.129, 1.355, 13.919], [3.757, 0.873, 14.705], [10.204, 6.257, 14.127], [10.201, 2.338, 12.595], [2.78, 4.975, 14.907], [4.342, 3.545, 14.873], [10.94, 6.259, 18.573], [5.747, 5.96, 16.738], [0.611, 8.983, 18.048], [8.75, 0.048, 14.023]]}, "run_times": ["melt and quench of 2 cells with the learned potential PET-MAD, 64 runs (161 atoms): 2,740 to 5,607 s each on 4 vCPUs (AMD EPYC, Intel Xeon).", "r²SCAN relaxation, 128 runs (161 atoms): 110 to 922 s each on 16 vCPUs (AMD EPYC, Intel Xeon).", "HSE06 single point, 4 runs (161 atoms): 529 to 701 s each on 16 vCPUs (AMD EPYC, Intel Xeon)."]}